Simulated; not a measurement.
{"series": "on α-cristobalite SiO₂(101) with 4.9 single silanols per nm²: first M(acac)₂ binds at O–H and loses acac as Hacac; and in this step H₂ replaces the grafted group's acac with H, releasing Hacac", "what_changes": "the central atom M", "about": "These values are gathered from the members' own records, and the series may have further members that aren't given here. A pair of members is compared in the methods that have both. The methods disagree on it if two put it in opposite orders, each by more than any stated margin, and it's otherwise too close to tell if one is within that margin. Signs are counted likewise. A percentage is null where the mean size is within the margin. Agreement between methods doesn't show that they're right.", "quantities": [{"quantity": "the barrier from the lowest earlier minimum on the surface to the saddle, in eV", "methods_and_checks": [{"for": ["Cu"], "about": "Plane-wave PAW DFT on slabs in the DFT code, with no zero-point terms. A learned potential proposed the structures, r²SCAN+rVV10 converged them, and any other method is a single point on those. This sort of step missed our check against measurements. Against 4 measured apparent activation energies, of silanes with silica's OH and of water with Al–CH₃, with zero-point terms added, r²SCAN+rVV10 was off by 0.27 eV on average (31% of their mean size), and too low in 2. On the same structures the error was 0.26 eV (30%) in HSE06-D3(BJ), 0.28 eV (33%) in rev-vdW-DF2, 0.48 eV (56%) in RPBE. Of 5 differences over 0.3 eV between those cases, r²SCAN+rVV10 had the right sign in 3, and was off by 0.45 eV (55%) on average. One reference was measured in supercritical CO₂, and one is our slope through two measured rates. No barrier of a metal precursor, or on a nitride, was checked. As a rough test of energies, one molecule's ligand exchanges in r²SCAN+rVV10 released this share of a whole cycle's measured heat, which includes the film's condensation: 72% for Al₂O₃. RPBE has no dispersion term, so can put a state that dispersion binds, as it does a large adsorbed molecule, far too high. The methods' agreement is therefore also counted without it. A value “on a cluster” is a hybrid's on the slab, corrected to the named method on a cluster that is cut from it, and so isn't independent of that hybrid's."}, {"for": ["Ni"], "about": "Plane-wave PAW DFT on slabs in the DFT code, with no zero-point terms. A learned potential proposed the structures, r²SCAN+rVV10 converged them, and any other method is a single point on those. This sort of step missed our check against measurements. Against 4 measured apparent activation energies, of silanes with silica's OH and of water with Al–CH₃, with zero-point terms added, r²SCAN+rVV10 was off by 0.27 eV on average (31% of their mean size), and too low in 2. On the same structures the error was 0.26 eV (30%) in HSE06-D3(BJ), 0.28 eV (33%) in rev-vdW-DF2, 0.48 eV (56%) in RPBE. Of 5 differences over 0.3 eV between those cases, r²SCAN+rVV10 had the right sign in 3, and was off by 0.45 eV (55%) on average. One reference was measured in supercritical CO₂, and one is our slope through two measured rates. No barrier of a metal precursor, or on a nitride, was checked. As a rough test of energies, one molecule's ligand exchanges in r²SCAN+rVV10 released this share of a whole cycle's measured heat, which includes the film's condensation: 72% for Al₂O₃. RPBE has no dispersion term, so can put a state that dispersion binds, as it does a large adsorbed molecule, far too high. The methods' agreement is therefore also counted without it."}], "members": [{"member": "Cu", "r²SCAN+rVV10": 1.16, "CCSD(T) on a cluster": 1.33, "HSE06-D3(BJ)": 1.12, "rev-vdW-DF2": 1.06, "RPBE": 1.22, "ωB97M-V": 1.32}, {"member": "Ni", "note": "Its own record lists a doubt.", "r²SCAN+rVV10": 1.42, "HSE06-D3(BJ)": 1.44, "rev-vdW-DF2": 1.32, "RPBE": 1.36, "ωB97M-V": 1.56}], "agreement": {"margin": 0.03, "all methods but CCSD(T) on a cluster and RPBE": {"on_each_member's_sign": {"agree": 2, "disagree": 0}, "on_each_pair's_order": {"agree": 1, "disagree": 0}}, "all methods": {"on_each_member's_sign": {"agree": 2, "disagree": 0}, "on_each_pair's_order": {"agree": 1, "disagree": 0}}, "HSE06-D3(BJ) against r²SCAN+rVV10": {"on_each_member's_sign": {"agree": 2, "disagree": 0}, "on_each_pair's_order": {"agree": 1, "disagree": 0}, "mean_difference": -0.01, "mean_absolute_difference_as_percent_of_the_mean_size": 2.3, "mean_absolute_difference_in_changes_between_members_as_percent_of_their_mean_size": 23.1}, "rev-vdW-DF2 against r²SCAN+rVV10": {"on_each_member's_sign": {"agree": 2, "disagree": 0}, "on_each_pair's_order": {"agree": 1, "disagree": 0}, "mean_difference": -0.1, "mean_absolute_difference_as_percent_of_the_mean_size": 7.8, "mean_absolute_difference_in_changes_between_members_as_percent_of_their_mean_size": 0.0}, "ωB97M-V against r²SCAN+rVV10": {"on_each_member's_sign": {"agree": 2, "disagree": 0}, "on_each_pair's_order": {"agree": 1, "disagree": 0}, "mean_difference": 0.15, "mean_absolute_difference_as_percent_of_the_mean_size": 11.6, "mean_absolute_difference_in_changes_between_members_as_percent_of_their_mean_size": 7.7}, "RPBE against r²SCAN+rVV10": {"on_each_member's_sign": {"agree": 2, "disagree": 0}, "on_each_pair's_order": {"agree": 1, "disagree": 0}, "mean_difference": 0.0, "mean_absolute_difference_as_percent_of_the_mean_size": 4.7, "mean_absolute_difference_in_changes_between_members_as_percent_of_their_mean_size": 46.2}}}, {"quantity": "the largest rise on the whole way from the reactants to the products, any desorption included, in eV", "methods_and_checks": [{"for": ["Cu"], "about": "Plane-wave PAW DFT on slabs in the DFT code, with no zero-point terms. A learned potential proposed the structures, r²SCAN+rVV10 converged them, and any other method is a single point on those. This sort of step missed our check against measurements. Against 4 measured apparent activation energies, of silanes with silica's OH and of water with Al–CH₃, with zero-point terms added, r²SCAN+rVV10 was off by 0.27 eV on average (31% of their mean size), and too low in 2. On the same structures the error was 0.26 eV (30%) in HSE06-D3(BJ), 0.28 eV (33%) in rev-vdW-DF2, 0.48 eV (56%) in RPBE. Of 5 differences over 0.3 eV between those cases, r²SCAN+rVV10 had the right sign in 3, and was off by 0.45 eV (55%) on average. One reference was measured in supercritical CO₂, and one is our slope through two measured rates. No barrier of a metal precursor, or on a nitride, was checked. As a rough test of energies, one molecule's ligand exchanges in r²SCAN+rVV10 released this share of a whole cycle's measured heat, which includes the film's condensation: 72% for Al₂O₃. RPBE has no dispersion term, so can put a state that dispersion binds, as it does a large adsorbed molecule, far too high. The methods' agreement is therefore also counted without it. A value “on a cluster” is a hybrid's on the slab, corrected to the named method on a cluster that is cut from it, and so isn't independent of that hybrid's."}, {"for": ["Ni"], "about": "Plane-wave PAW DFT on slabs in the DFT code, with no zero-point terms. A learned potential proposed the structures, r²SCAN+rVV10 converged them, and any other method is a single point on those. This sort of step missed our check against measurements. Against 4 measured apparent activation energies, of silanes with silica's OH and of water with Al–CH₃, with zero-point terms added, r²SCAN+rVV10 was off by 0.27 eV on average (31% of their mean size), and too low in 2. On the same structures the error was 0.26 eV (30%) in HSE06-D3(BJ), 0.28 eV (33%) in rev-vdW-DF2, 0.48 eV (56%) in RPBE. Of 5 differences over 0.3 eV between those cases, r²SCAN+rVV10 had the right sign in 3, and was off by 0.45 eV (55%) on average. One reference was measured in supercritical CO₂, and one is our slope through two measured rates. No barrier of a metal precursor, or on a nitride, was checked. As a rough test of energies, one molecule's ligand exchanges in r²SCAN+rVV10 released this share of a whole cycle's measured heat, which includes the film's condensation: 72% for Al₂O₃. RPBE has no dispersion term, so can put a state that dispersion binds, as it does a large adsorbed molecule, far too high. The methods' agreement is therefore also counted without it."}], "members": [{"member": "Cu", "r²SCAN+rVV10": 1.67, "HSE06-D3(BJ)": 1.53, "rev-vdW-DF2": 1.43, "RPBE": 1.46, "ωB97M-V": 1.63}, {"member": "Ni", "note": "Its own record lists a doubt.", "r²SCAN+rVV10": 2.23, "HSE06-D3(BJ)": 2.06, "rev-vdW-DF2": 1.91, "RPBE": 1.47, "ωB97M-V": 2.15}], "agreement": {"margin": 0.03, "all methods but RPBE": {"on_each_member's_sign": {"agree": 2, "disagree": 0}, "on_each_pair's_order": {"agree": 1, "disagree": 0}}, "all methods": {"on_each_member's_sign": {"agree": 2, "disagree": 0}, "on_each_pair's_order": {"agree": 0, "disagree": 0, "too_close_to_tell": 1}}, "HSE06-D3(BJ) against r²SCAN+rVV10": {"on_each_member's_sign": {"agree": 2, "disagree": 0}, "on_each_pair's_order": {"agree": 1, "disagree": 0}, "mean_difference": -0.155, "mean_absolute_difference_as_percent_of_the_mean_size": 7.9, "mean_absolute_difference_in_changes_between_members_as_percent_of_their_mean_size": 5.4}, "rev-vdW-DF2 against r²SCAN+rVV10": {"on_each_member's_sign": {"agree": 2, "disagree": 0}, "on_each_pair's_order": {"agree": 1, "disagree": 0}, "mean_difference": -0.28, "mean_absolute_difference_as_percent_of_the_mean_size": 14.4, "mean_absolute_difference_in_changes_between_members_as_percent_of_their_mean_size": 14.3}, "ωB97M-V against r²SCAN+rVV10": {"on_each_member's_sign": {"agree": 2, "disagree": 0}, "on_each_pair's_order": {"agree": 1, "disagree": 0}, "mean_difference": -0.06, "mean_absolute_difference_as_percent_of_the_mean_size": 3.1, "mean_absolute_difference_in_changes_between_members_as_percent_of_their_mean_size": 7.1}, "RPBE against r²SCAN+rVV10": {"on_each_member's_sign": {"agree": 2, "disagree": 0}, "on_each_pair's_order": {"agree": 0, "disagree": 0, "too_close_to_tell": 1}, "mean_difference": -0.485, "mean_absolute_difference_as_percent_of_the_mean_size": 24.9, "mean_absolute_difference_in_changes_between_members_as_percent_of_their_mean_size": 98.2}}}, {"quantity": "the saddle's energy from the gas, in eV", "methods_and_checks": [{"for": ["Cu"], "about": "Plane-wave PAW DFT on slabs in the DFT code, with no zero-point terms. A learned potential proposed the structures, r²SCAN+rVV10 converged them, and any other method is a single point on those. This sort of step missed our check against measurements. Against 4 measured apparent activation energies, of silanes with silica's OH and of water with Al–CH₃, with zero-point terms added, r²SCAN+rVV10 was off by 0.27 eV on average (31% of their mean size), and too low in 2. On the same structures the error was 0.26 eV (30%) in HSE06-D3(BJ), 0.28 eV (33%) in rev-vdW-DF2, 0.48 eV (56%) in RPBE. Of 5 differences over 0.3 eV between those cases, r²SCAN+rVV10 had the right sign in 3, and was off by 0.45 eV (55%) on average. One reference was measured in supercritical CO₂, and one is our slope through two measured rates. No barrier of a metal precursor, or on a nitride, was checked. As a rough test of energies, one molecule's ligand exchanges in r²SCAN+rVV10 released this share of a whole cycle's measured heat, which includes the film's condensation: 72% for Al₂O₃. RPBE has no dispersion term, so can put a state that dispersion binds, as it does a large adsorbed molecule, far too high. The methods' agreement is therefore also counted without it. A value “on a cluster” is a hybrid's on the slab, corrected to the named method on a cluster that is cut from it, and so isn't independent of that hybrid's."}, {"for": ["Ni"], "about": "Plane-wave PAW DFT on slabs in the DFT code, with no zero-point terms. A learned potential proposed the structures, r²SCAN+rVV10 converged them, and any other method is a single point on those. This sort of step missed our check against measurements. Against 4 measured apparent activation energies, of silanes with silica's OH and of water with Al–CH₃, with zero-point terms added, r²SCAN+rVV10 was off by 0.27 eV on average (31% of their mean size), and too low in 2. On the same structures the error was 0.26 eV (30%) in HSE06-D3(BJ), 0.28 eV (33%) in rev-vdW-DF2, 0.48 eV (56%) in RPBE. Of 5 differences over 0.3 eV between those cases, r²SCAN+rVV10 had the right sign in 3, and was off by 0.45 eV (55%) on average. One reference was measured in supercritical CO₂, and one is our slope through two measured rates. No barrier of a metal precursor, or on a nitride, was checked. As a rough test of energies, one molecule's ligand exchanges in r²SCAN+rVV10 released this share of a whole cycle's measured heat, which includes the film's condensation: 72% for Al₂O₃. RPBE has no dispersion term, so can put a state that dispersion binds, as it does a large adsorbed molecule, far too high. The methods' agreement is therefore also counted without it."}], "members": [{"member": "Cu", "r²SCAN+rVV10": 1.07, "CCSD(T) on a cluster": 1.18, "HSE06-D3(BJ)": 1.06, "rev-vdW-DF2": 1.09, "RPBE": 1.46, "ωB97M-V": 1.22}, {"member": "Ni", "note": "Its own record lists a doubt.", "r²SCAN+rVV10": 1.33, "HSE06-D3(BJ)": 1.36, "rev-vdW-DF2": 1.28, "RPBE": 1.47, "ωB97M-V": 1.46}], "agreement": {"margin": 0.03, "all methods but CCSD(T) on a cluster and RPBE": {"on_each_member's_sign": {"agree": 2, "disagree": 0}, "on_each_pair's_order": {"agree": 1, "disagree": 0}}, "all methods": {"on_each_member's_sign": {"agree": 2, "disagree": 0}, "on_each_pair's_order": {"agree": 0, "disagree": 0, "too_close_to_tell": 1}}, "HSE06-D3(BJ) against r²SCAN+rVV10": {"on_each_member's_sign": {"agree": 2, "disagree": 0}, "on_each_pair's_order": {"agree": 1, "disagree": 0}, "mean_difference": 0.01, "mean_absolute_difference_as_percent_of_the_mean_size": 1.7, "mean_absolute_difference_in_changes_between_members_as_percent_of_their_mean_size": 15.4}, "rev-vdW-DF2 against r²SCAN+rVV10": {"on_each_member's_sign": {"agree": 2, "disagree": 0}, "on_each_pair's_order": {"agree": 1, "disagree": 0}, "mean_difference": -0.015, "mean_absolute_difference_as_percent_of_the_mean_size": 2.9, "mean_absolute_difference_in_changes_between_members_as_percent_of_their_mean_size": 26.9}, "ωB97M-V against r²SCAN+rVV10": {"on_each_member's_sign": {"agree": 2, "disagree": 0}, "on_each_pair's_order": {"agree": 1, "disagree": 0}, "mean_difference": 0.14, "mean_absolute_difference_as_percent_of_the_mean_size": 11.7, "mean_absolute_difference_in_changes_between_members_as_percent_of_their_mean_size": 7.7}, "RPBE against r²SCAN+rVV10": {"on_each_member's_sign": {"agree": 2, "disagree": 0}, "on_each_pair's_order": {"agree": 0, "disagree": 0, "too_close_to_tell": 1}, "mean_difference": 0.265, "mean_absolute_difference_as_percent_of_the_mean_size": 22.1, "mean_absolute_difference_in_changes_between_members_as_percent_of_their_mean_size": 96.2}}}, {"quantity": "the adsorption energy, in eV", "methods_and_checks": [{"for": ["Cu"], "about": "Plane-wave PAW DFT on slabs in the DFT code, with no zero-point terms. A learned potential proposed the structures, r²SCAN+rVV10 converged them, and any other method is a single point on those. This sort of step missed our check against measurements. Against 4 measured apparent activation energies, of silanes with silica's OH and of water with Al–CH₃, with zero-point terms added, r²SCAN+rVV10 was off by 0.27 eV on average (31% of their mean size), and too low in 2. On the same structures the error was 0.26 eV (30%) in HSE06-D3(BJ), 0.28 eV (33%) in rev-vdW-DF2, 0.48 eV (56%) in RPBE. Of 5 differences over 0.3 eV between those cases, r²SCAN+rVV10 had the right sign in 3, and was off by 0.45 eV (55%) on average. One reference was measured in supercritical CO₂, and one is our slope through two measured rates. No barrier of a metal precursor, or on a nitride, was checked. As a rough test of energies, one molecule's ligand exchanges in r²SCAN+rVV10 released this share of a whole cycle's measured heat, which includes the film's condensation: 72% for Al₂O₃. RPBE has no dispersion term, so can put a state that dispersion binds, as it does a large adsorbed molecule, far too high. The methods' agreement is therefore also counted without it. A value “on a cluster” is a hybrid's on the slab, corrected to the named method on a cluster that is cut from it, and so isn't independent of that hybrid's."}, {"for": ["Ni"], "about": "Plane-wave PAW DFT on slabs in the DFT code, with no zero-point terms. A learned potential proposed the structures, r²SCAN+rVV10 converged them, and any other method is a single point on those. This sort of step missed our check against measurements. Against 4 measured apparent activation energies, of silanes with silica's OH and of water with Al–CH₃, with zero-point terms added, r²SCAN+rVV10 was off by 0.27 eV on average (31% of their mean size), and too low in 2. On the same structures the error was 0.26 eV (30%) in HSE06-D3(BJ), 0.28 eV (33%) in rev-vdW-DF2, 0.48 eV (56%) in RPBE. Of 5 differences over 0.3 eV between those cases, r²SCAN+rVV10 had the right sign in 3, and was off by 0.45 eV (55%) on average. One reference was measured in supercritical CO₂, and one is our slope through two measured rates. No barrier of a metal precursor, or on a nitride, was checked. As a rough test of energies, one molecule's ligand exchanges in r²SCAN+rVV10 released this share of a whole cycle's measured heat, which includes the film's condensation: 72% for Al₂O₃. RPBE has no dispersion term, so can put a state that dispersion binds, as it does a large adsorbed molecule, far too high. The methods' agreement is therefore also counted without it."}], "members": [{"member": "Cu", "r²SCAN+rVV10": -0.09, "CCSD(T) on a cluster": -0.15, "HSE06-D3(BJ)": -0.05, "rev-vdW-DF2": 0.03, "RPBE": 0.24, "ωB97M-V": -0.11}, {"member": "Ni", "note": "Its own record lists a doubt.", "r²SCAN+rVV10": -0.09, "HSE06-D3(BJ)": -0.09, "rev-vdW-DF2": -0.04, "RPBE": 0.12, "ωB97M-V": -0.1}], "agreement": {"margin": 0.03, "all methods but CCSD(T) on a cluster and RPBE": {"on_each_member's_sign": {"agree": 1, "disagree": 0, "too_close_to_tell": 1}, "on_each_pair's_order": {"agree": 0, "disagree": 0, "too_close_to_tell": 1}}, "all methods": {"on_each_member's_sign": {"agree": 0, "disagree": 2}, "on_each_pair's_order": {"agree": 0, "disagree": 0, "too_close_to_tell": 1}}, "HSE06-D3(BJ) against r²SCAN+rVV10": {"on_each_member's_sign": {"agree": 2, "disagree": 0}, "on_each_pair's_order": {"agree": 0, "disagree": 0, "too_close_to_tell": 1}, "mean_difference": 0.02, "mean_absolute_difference_as_percent_of_the_mean_size": 22.2, "mean_absolute_difference_in_changes_between_members_as_percent_of_their_mean_size": null}, "rev-vdW-DF2 against r²SCAN+rVV10": {"on_each_member's_sign": {"agree": 1, "disagree": 0, "too_close_to_tell": 1}, "on_each_pair's_order": {"agree": 0, "disagree": 0, "too_close_to_tell": 1}, "mean_difference": 0.085, "mean_absolute_difference_as_percent_of_the_mean_size": 94.4, "mean_absolute_difference_in_changes_between_members_as_percent_of_their_mean_size": null}, "ωB97M-V against r²SCAN+rVV10": {"on_each_member's_sign": {"agree": 2, "disagree": 0}, "on_each_pair's_order": {"agree": 0, "disagree": 0, "too_close_to_tell": 1}, "mean_difference": -0.015, "mean_absolute_difference_as_percent_of_the_mean_size": 16.7, "mean_absolute_difference_in_changes_between_members_as_percent_of_their_mean_size": null}, "RPBE against r²SCAN+rVV10": {"on_each_member's_sign": {"agree": 0, "disagree": 2}, "on_each_pair's_order": {"agree": 0, "disagree": 0, "too_close_to_tell": 1}, "mean_difference": 0.27, "mean_absolute_difference_as_percent_of_the_mean_size": 300.0, "mean_absolute_difference_in_changes_between_members_as_percent_of_their_mean_size": null}}}, {"quantity": "the reaction energy, in eV", "methods_and_checks": [{"for": ["Cu"], "about": "Plane-wave PAW DFT on slabs in the DFT code, with no zero-point terms. A learned potential proposed the structures, r²SCAN+rVV10 converged them, and any other method is a single point on those. This sort of step missed our check against measurements. Against 4 measured apparent activation energies, of silanes with silica's OH and of water with Al–CH₃, with zero-point terms added, r²SCAN+rVV10 was off by 0.27 eV on average (31% of their mean size), and too low in 2. On the same structures the error was 0.26 eV (30%) in HSE06-D3(BJ), 0.28 eV (33%) in rev-vdW-DF2, 0.48 eV (56%) in RPBE. Of 5 differences over 0.3 eV between those cases, r²SCAN+rVV10 had the right sign in 3, and was off by 0.45 eV (55%) on average. One reference was measured in supercritical CO₂, and one is our slope through two measured rates. No barrier of a metal precursor, or on a nitride, was checked. As a rough test of energies, one molecule's ligand exchanges in r²SCAN+rVV10 released this share of a whole cycle's measured heat, which includes the film's condensation: 72% for Al₂O₃. RPBE has no dispersion term, so can put a state that dispersion binds, as it does a large adsorbed molecule, far too high. The methods' agreement is therefore also counted without it. A value “on a cluster” is a hybrid's on the slab, corrected to the named method on a cluster that is cut from it, and so isn't independent of that hybrid's."}, {"for": ["Ni"], "about": "Plane-wave PAW DFT on slabs in the DFT code, with no zero-point terms. A learned potential proposed the structures, r²SCAN+rVV10 converged them, and any other method is a single point on those. This sort of step missed our check against measurements. Against 4 measured apparent activation energies, of silanes with silica's OH and of water with Al–CH₃, with zero-point terms added, r²SCAN+rVV10 was off by 0.27 eV on average (31% of their mean size), and too low in 2. On the same structures the error was 0.26 eV (30%) in HSE06-D3(BJ), 0.28 eV (33%) in rev-vdW-DF2, 0.48 eV (56%) in RPBE. Of 5 differences over 0.3 eV between those cases, r²SCAN+rVV10 had the right sign in 3, and was off by 0.45 eV (55%) on average. One reference was measured in supercritical CO₂, and one is our slope through two measured rates. No barrier of a metal precursor, or on a nitride, was checked. As a rough test of energies, one molecule's ligand exchanges in r²SCAN+rVV10 released this share of a whole cycle's measured heat, which includes the film's condensation: 72% for Al₂O₃. RPBE has no dispersion term, so can put a state that dispersion binds, as it does a large adsorbed molecule, far too high. The methods' agreement is therefore also counted without it."}], "members": [{"member": "Cu", "r²SCAN+rVV10": 1.58, "HSE06-D3(BJ)": 1.48, "rev-vdW-DF2": 1.43, "RPBE": 0.85, "ωB97M-V": 1.53}, {"member": "Ni", "note": "Its own record lists a doubt.", "r²SCAN+rVV10": 1.98, "HSE06-D3(BJ)": 1.85, "rev-vdW-DF2": 1.65, "RPBE": 1.1, "ωB97M-V": 1.94}], "agreement": {"margin": 0.03, "all methods but RPBE": {"on_each_member's_sign": {"agree": 2, "disagree": 0}, "on_each_pair's_order": {"agree": 1, "disagree": 0}}, "all methods": {"on_each_member's_sign": {"agree": 2, "disagree": 0}, "on_each_pair's_order": {"agree": 1, "disagree": 0}}, "HSE06-D3(BJ) against r²SCAN+rVV10": {"on_each_member's_sign": {"agree": 2, "disagree": 0}, "on_each_pair's_order": {"agree": 1, "disagree": 0}, "mean_difference": -0.115, "mean_absolute_difference_as_percent_of_the_mean_size": 6.5, "mean_absolute_difference_in_changes_between_members_as_percent_of_their_mean_size": 7.5}, "rev-vdW-DF2 against r²SCAN+rVV10": {"on_each_member's_sign": {"agree": 2, "disagree": 0}, "on_each_pair's_order": {"agree": 1, "disagree": 0}, "mean_difference": -0.24, "mean_absolute_difference_as_percent_of_the_mean_size": 13.5, "mean_absolute_difference_in_changes_between_members_as_percent_of_their_mean_size": 45.0}, "ωB97M-V against r²SCAN+rVV10": {"on_each_member's_sign": {"agree": 2, "disagree": 0}, "on_each_pair's_order": {"agree": 1, "disagree": 0}, "mean_difference": -0.045, "mean_absolute_difference_as_percent_of_the_mean_size": 2.5, "mean_absolute_difference_in_changes_between_members_as_percent_of_their_mean_size": 2.5}, "RPBE against r²SCAN+rVV10": {"on_each_member's_sign": {"agree": 2, "disagree": 0}, "on_each_pair's_order": {"agree": 1, "disagree": 0}, "mean_difference": -0.805, "mean_absolute_difference_as_percent_of_the_mean_size": 45.2, "mean_absolute_difference_in_changes_between_members_as_percent_of_their_mean_size": 37.5}}}]}